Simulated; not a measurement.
{"formula": "GaZrF5", "space_group": "P2_1/c", "property": "relaxed structure and formation energy", "method": {"name": "r²SCAN", "program": "dft", "known_error": "On oxides and halides in our tests, it missed measured formation enthalpies by 0.07 eV per atom and volumes by 1% on average. Its competing phases and elements may have used any of our builds. Put on one zero, their energies agreed within 0.13 meV per atom in nine of ten, but about one magnetic run in fifty ended in another state."}, "notes": ["The hull is built from a list of measured and predicted phases of these elements, in the same method. Most of those were relaxed by a learned potential and then loosely by DFT, which in a few left the potential's cell as it was.", "In our tests the cohesive energies of 22 transition metals missed by 0.4 eV per atom on average, and a compound carries its elements' errors in proportion.", "A label such as F1 counts that element's sites, in the structure's order.", "The formation energy is relative to α-Ga, ω-Zr (lower in r²SCAN than its usual form) and F₂ molecules.", "The gap of a halide in r²SCAN is typically 25 to 35% too narrow, by our tests."], "caution": "Some of these results are doubtful; see the notes after them.", "values": {"formation_energy_eV_per_atom": -3.353, "energy_above_hull_meV_per_atom": 90, "cohesive_energy_eV_per_atom": 5.2, "band_gap_eV": 3.57, "gap_is_direct": false, "least_direct_gap_eV": 3.62, "density_g_per_cm3": 4.25, "volume_Å3_per_atom": 14.29, "magnetic_order": "none", "dimensions_of_bonding": 3, "is_polar": false, "nearest_neighbours_Å": {"Zr–F": 2.04, "Ga–F": 2.16}, "neighbours": {"Ga": "2 F at 2.16 and 2.22 Å (92° apart) [1 more F at 2.77 Å]", "Zr": "8 F at 2.04 to 2.24 Å [ZrF₈ triangular dodecahedron]", "F1 and F2": "1 Zr at 2.04 Å and 1 Ga at 2.16 to 2.22 Å (Zr–F–Ga 122 to 144°)", "F3": "2 Zr at 2.13 and 2.23 Å (114° apart)", "F4 and F5": "2 Zr at 2.05 to 2.24 Å (159 to 161° apart)"}, "shortest_distances_of_other_pairs_Å": {"Ga–Ga": 3.16, "Zr–Zr": 3.65, "Ga–Zr": 3.74}, "lowest_mixture_of_other_formulas": [{"formula": "ZrF4", "space_group": "P2_1/c", "share_of_atoms": 0.714, "formation_energy_eV_per_atom": -4.045, "structure_is_from": "the Materials Project"}, {"formula": "GaF3", "space_group": "R-3c", "share_of_atoms": 0.191, "formation_energy_eV_per_atom": -2.903, "structure_is_from": "the Materials Project"}, {"formula": "Ga", "share_of_atoms": 0.095}], "energy_above_that_mixture_meV_per_atom": 90}, "structure": {"cell": {"a": 6.698, "b": 8.001, "c": 7.87, "beta": 108.39}, "sites": [["Ga", "4e", 0.0295, 0.0984, 0.3353], ["Zr", "4e", 0.4911, 0.6607, 0.6622], ["F", "4e", 0.1843, 0.7084, 0.6405], ["F", "4e", 0.2017, 0.2236, 0.715], ["F", "4e", 0.3118, -0.002, 0.9516], ["F", "4e", 0.4816, 0.5632, 0.2054], ["F", "4e", 0.4983, 0.213, 0.5628]], "relaxed_in": "r²SCAN", "before_relaxation": {"source": "a guess, made by putting other elements into another crystal's structure, and relaxing or resizing it with learned potentials", "space_group": "P2_1/c", "cell": {"a": 7.048, "b": 7.85, "c": 7.92, "beta": 115.04}, "sites": [["Ga", "4e", 0.0513, 0.0358, 0.2933], ["Zr", "4e", 0.4909, 0.6644, 0.6635], ["F", "4e", 0.1895, 0.6783, 0.6252], ["F", "4e", 0.2081, 0.2396, 0.6896], ["F", "4e", 0.3143, 0.0026, 0.9343], ["F", "4e", 0.4573, 0.5643, 0.1958], ["F", "4e", 0.4994, 0.2093, 0.5605]]}}, "notes_on_the_results": {"notes": ["DFT reaches this structure both by itself and after a learned potential has taken the relaxation's first steps. No distortion of lower symmetry was looked for, except any that an order of spins or orbitals brings, so the crystal may be unstable against one.", "The crystal's relaxation moved far from the starting structure.", "Through its 8 F, Zr shares an edge with 1 Zr, and corners with 4 Zr. That count leaves out Ga.", "No moments survive from a start with parallel spins.", "The band gap is indirect, from a point near k = (0.42, 0, −0.5) to Γ. The least direct gap lies at Γ. Here k is in the reciprocal axes of the conventional cell."]}, "run_times": {"relaxation_and_ground_state": ["The learned potential PET-MAD, first guess at the structure, which DFT may not use (28 atoms): 26 s on 4 vCPUs (AMD EPYC).", "r²SCAN single point, 3 runs (28 atoms): from 8 s (24 k-points, spin-polarised) to 13 s (120 k-points) on 16 vCPUs (AMD EPYC), summing to 32 s.", "r²SCAN relaxation, 3 runs (28 atoms): from 7 s (16 k-points, 2 steps) to 15 s (16 k-points, 9 steps) on 16 vCPUs (AMD EPYC), summing to 36 s.", "r²SCAN single point with band energies, 3 runs (28 atoms, 24 k-points): from 8 s (bands at 14 k-points) to 16 s (bands at 97 k-points) on 16 vCPUs (AMD EPYC), summing to 33 s.", "Together these used 29 vCPU-minutes."]}}